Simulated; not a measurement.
{"property": "core-level binding energies and their shifts (XPS)", "surface": "bare Ru(0001)", "species": "SiH(NMe2)3 (tris(dimethylamino)silane), after a reaction on the surface. It is split into C6H18N3Si (bonded to the surface's Ru) and H (bonded to the surface's Ru). Within the adsorbate 1 Si–H bond opened.", "structure_from": "r²SCAN+rVV10 in our DFT code relaxed it, after a search with a learned potential. That search was for the whole adsorbate and met this product on the way, so other products may lie lower, and the barrier to it wasn't calculated. In that functional it lies at -3.79 eV from the clean slab and the free adsorbate.", "series": ["Core levels of the products of the adsorption of the dimethylaminosilanes on bare Ru(0001), changing the number of amino groups", "Core levels of the products of the adsorption of SiH(NMe2)3 on the close-packed faces of bare metals, changing the metal", "Core levels of the products of the adsorption of SiH(NMe2)3 on the metals, nitrides and oxides that meet in selective deposition, changing the surface", "Core levels of the products of the adsorption of SiH(NMe2)3 on Ru(0001), changing how the surface is ended"], "slab": "The slab was cut from the bulk crystal, with 4 atomic layers. The lowest 2 are held at the bulk's places. Here its cell has 64 Ru, Si, 19 H, 6 C and 3 N in all, on 1.01 nm², which makes 0.99 of the added species per nm².", "definition": "A binding energy is the energy that takes one electron out of that atom's core shell, with the other electrons relaxed and the nuclei held, as in the main line of an X-ray photoelectron spectrum (XPS). It counts from the Fermi level. For a shift from a gas, the clean face's work function is added. A shift is this line less the other, so that a positive one is a higher binding energy. Its initial-state part is the change in the depth of the shell's Kohn–Sham level without a hole, and its final-state part is the rest, which is negative where the hole is better screened. Satellites, multiplets and vibrations are left out.", "method": "Plane-wave PAW DFT in VASP 6.6.1, in r²SCAN, RPBE and PBEsol, all on that one structure, with a cutoff of 450 eV, real-space projectors, Gaussian smearing of 0.15 eV, a shifted 3×3 mesh, and the Coulomb kernel cut off across the vacuum. The PAW files are Ru, Si_GW, H, C and N_GW. Each energy is the difference of two self-consistent total energies, with and without the hole (ΔSCF). The hole is spherical and has no spin, and the rest of the core is frozen. The runs have no spin. The electron goes to the Fermi level. Our own classical correction, for a charge and its mirror image with the calculated dipole, takes out the repulsion of the hole's periodic images. Charges are Bader's, from critic2, and count the hole's own. They're only a rough guide to a shift, since a hole makes its atom's basin swell, and the border between two atoms of one element moves easily. So a species' gain of Bader electrons overstates what the hole draws from the slab, most of all where its atom is bonded to the surface. A bond here is a distance within about 0.4 Å of the sum of two covalent radii. For H that is 0.3 Å, so a line's fragment may be named without an H that bridges to the surface.", "scale": "The calculation gives only differences, so each functional is made to match one measured line of each element, which no shift depends on: Si 2p3/2 at 107.1 eV in SiH4 gas (our estimate from the 107.3 eV that Ozaki et al., 2016 give for Si 2p, which we take for the doublet's centre); N 1s at 405.52 eV in NH3 gas (as given by Jana and Herbert, 2023); C 1s at 290.84 eV in CH4 gas (as given by Wang and Chong, 2025); Ru 3d5/2 at 280 eV from the Fermi level in ruthenium (as given by the X-Ray Data Booklet).", "known_errors": "Our lab check was on faces of metals, clean and with atoms or small molecules. r²SCAN missed 19 measured shifts of the substrate's own top atoms by 0.07 eV on average, or 20% of their mean size (RPBE by 0.06 eV and PBEsol by 0.06 eV), and by 0.1 at most, and had the right sign in 15 of the 15 of 0.2 eV or more. It missed 34 binding energies by 0.20 eV on average, or 0.05% (RPBE by 0.26 eV and PBEsol by 0.27 eV), and by 0.7 at most. In a change of those from one species or surface to another it missed by 0.29 eV, or 23% of the changes' mean size. That met our own marks. It had no case like this one, with such a species on this sort of substrate, so these values' errors may be larger. On the molecules by which we chose the PAW files, r²SCAN's shifts differed on average from those of all-electron PySCF, whose whole core relaxes, by 0.18 eV for Si (7%; 6 molecules; 0.11 eV in the final-state part alone), 0.04 eV for N (1%; 8 molecules; 0.02 eV in the final-state part alone), 0.05 eV for C (1%; 10 molecules; 0.03 eV in the final-state part alone) and 0.34 eV for Ru (5%; 3 molecules; 0.07 eV in the final-state part alone). In tests on Al, Cu or Ru, a line moved by 0.02 eV on average and 0.07 at most with the holes twice as far apart, at the same coverage (6 holes, in PBEsol); by 0.01 eV on average and 0.02 at most with a finer k-mesh (6 holes, in PBEsol); by 0.04 eV on average and 0.14 at most with a cutoff of 600 eV and exact projectors (6 holes, in r²SCAN). At the top of a tall species the holes' distance moved one by 0.11 eV. No thicker slab of a metal was tested. No shift of a surface species from a free molecule was checked against measurements, and such a one also has the error of the face's vacuum level. The lines are for this coverage, and include the field of the species in the other cells. In three PBEsol tests outside metals, a quarter of the coverage moved a line by 0.14 to 0.37 eV, or 14 to 27% of the species' change to the vacuum level. A line also depends on its structure: bonds 0.02 Å shorter moved one molecule's Hf 4f by 0.22 eV.", "substrate": {"about": "Its own lines are of a hole in a supercell of 96 atoms of the bulk crystal, at the slab's calculated lattice. The scales' crystals have lattices of their own, so even a pure metal's line can differ a little from the one that sets its scale.", "binding_energy_eV": {"Ru 3d5/2": {"r²SCAN": 279.99, "RPBE": 280.0, "PBEsol": 279.99}}, "clean_face's_work_function_eV": {"r²SCAN": 5.05, "RPBE": 4.87, "PBEsol": 5.17}, "work_function_with_the_species_in_r²SCAN_eV": 3.45}, "lines": [{"line": "Si 2p3/2", "atom": "Si1", "which_is": "Si in C6H18N3Si, bonded to 3 N, and to Ru of the surface", "atoms_like_it_with_itself": 1, "bond_lengths_ang": {"N": [1.73, 1.84, 1.84], "surface Ru": [2.36]}, "height_over_the_clean_face's_outermost_heavy_atom_ang": 2.1, "binding_energy_eV": {"r²SCAN": 100.7, "RPBE": 100.69, "PBEsol": 100.67}, "shifts": [{"from": "free SiH(NMe2)3's Si bonded to H and 3 N", "eV": {"r²SCAN": -0.42, "RPBE": -0.51, "PBEsol": -0.24}, "initial-state_part_in_r²SCAN_eV": 2.22, "final-state_part_in_r²SCAN_eV": -2.64}], "in_r²SCAN": {"bader_charge_without_and_with_the_hole_e": [2.31, 1.82], "species'_gain_of_bader_electrons_with_the_hole": 1.08, "correction_for_the_hole's_images_already_included_eV": -0.02}}, {"line": "N 1s", "atom": "N2", "which_is": "N in C6H18N3Si, bonded to 2 C and Si, and to Ru of the surface", "atoms_like_it_with_itself": 2, "bond_lengths_ang": {"C": [1.47, 1.47], "Si": [1.84], "surface Ru": [2.22]}, "height_over_the_clean_face's_outermost_heavy_atom_ang": 2.3, "binding_energy_eV": {"r²SCAN": 399.05, "RPBE": 399.07, "PBEsol": 399.18}, "shifts": [{"from": "free SiH(NMe2)3's N bonded to 2 C and Si", "eV": {"r²SCAN": 0.36, "RPBE": 0.23, "PBEsol": 0.44}, "initial-state_part_in_r²SCAN_eV": 3.0, "final-state_part_in_r²SCAN_eV": -2.64}], "in_r²SCAN": {"bader_charge_without_and_with_the_hole_e": [-1.41, -1.29], "species'_gain_of_bader_electrons_with_the_hole": 0.66, "correction_for_the_hole's_images_already_included_eV": -0.02}}, {"line": "C 1s", "atom": "C3", "which_is": "C in C6H18N3Si, bonded to 3 H and N", "atoms_like_it_with_itself": 1, "bond_lengths_ang": {"H": [1.09, 1.1, 1.1], "N": [1.45]}, "height_over_the_clean_face's_outermost_heavy_atom_ang": 3.7, "doubt": "With a hole in every cell the work function is under 2 eV, so the species probably draws too many electrons. In one such test, putting the holes twice as far apart cut those by 30%, and the line by 0.11 eV.", "binding_energy_eV": {"r²SCAN": 285.53, "RPBE": 285.51, "PBEsol": 285.41}, "shifts": [{"from": "free SiH(NMe2)3's C bonded to 3 H and N", "eV": {"r²SCAN": -0.55, "RPBE": -0.68, "PBEsol": -0.53}, "initial-state_part_in_r²SCAN_eV": 1.24, "final-state_part_in_r²SCAN_eV": -1.79}], "in_r²SCAN": {"bader_charge_without_and_with_the_hole_e": [0.34, -0.74], "species'_gain_of_bader_electrons_with_the_hole": 0.54, "correction_for_the_hole's_images_already_included_eV": -0.11}}, {"line": "C 1s", "atom": "C4", "which_is": "C in C6H18N3Si, bonded to 3 H and N", "atoms_like_it_with_itself": 5, "bond_lengths_ang": {"H": [1.09, 1.1, 1.1], "N": [1.48]}, "height_over_the_clean_face's_outermost_heavy_atom_ang": 2.8, "binding_energy_eV": {"r²SCAN": 285.42, "RPBE": 285.38, "PBEsol": 285.31}, "shifts": [{"from": "free SiH(NMe2)3's C bonded to 3 H and N", "eV": {"r²SCAN": -0.66, "RPBE": -0.81, "PBEsol": -0.63}, "initial-state_part_in_r²SCAN_eV": 1.79, "final-state_part_in_r²SCAN_eV": -2.45}], "in_r²SCAN": {"bader_charge_without_and_with_the_hole_e": [0.28, -0.8], "species'_gain_of_bader_electrons_with_the_hole": 0.55, "range_of_the_like_atoms'_initial-state_shifts_from_this_one_eV": [-0.05, 0.12], "correction_for_the_hole's_images_already_included_eV": -0.03}}, {"line": "N 1s", "atom": "N5", "which_is": "N in C6H18N3Si, bonded to 2 C and Si", "atoms_like_it_with_itself": 1, "bond_lengths_ang": {"C": [1.45, 1.45], "Si": [1.73]}, "height_over_the_clean_face's_outermost_heavy_atom_ang": 3.6, "doubt": "With a hole in every cell the work function is under 2 eV, so the species probably draws too many electrons. In one such test, putting the holes twice as far apart cut those by 30%, and the line by 0.11 eV.", "binding_energy_eV": {"r²SCAN": 398.42, "RPBE": 398.42, "PBEsol": 398.51}, "shifts": [{"from": "free SiH(NMe2)3's N bonded to 2 C and Si", "eV": {"r²SCAN": -0.28, "RPBE": -0.41, "PBEsol": -0.23}, "initial-state_part_in_r²SCAN_eV": 1.55, "final-state_part_in_r²SCAN_eV": -1.83}], "in_r²SCAN": {"bader_charge_without_and_with_the_hole_e": [-1.54, -1.32], "species'_gain_of_bader_electrons_with_the_hole": 0.67, "correction_for_the_hole's_images_already_included_eV": -0.11}}, {"line": "Ru 3d5/2", "atom": "Ru6", "which_is": "surface Ru bonded to H and 9 Ru, and to Si of the species", "atoms_like_it_with_itself": 1, "bond_lengths_ang": {"H": [1.8], "Ru": "2.64 to 2.76", "species Si": [2.36]}, "height_over_the_clean_face's_outermost_heavy_atom_ang": 0.1, "binding_energy_eV": {"r²SCAN": 279.67, "RPBE": 279.68, "PBEsol": 279.66}, "shifts": [{"from": "the substrate's own line", "eV": {"r²SCAN": -0.33, "RPBE": -0.32, "PBEsol": -0.33}, "initial-state_part_in_r²SCAN_eV": -0.38, "final-state_part_in_r²SCAN_eV": 0.05}], "in_r²SCAN": {"bader_charge_without_and_with_the_hole_e": [-0.26, -0.54], "correction_for_the_hole's_images_already_included_eV": 0.0}}, {"line": "Ru 3d5/2", "atom": "Ru7", "which_is": "surface Ru bonded to H and 9 Ru", "atoms_like_it_with_itself": 2, "bond_lengths_ang": {"H": [1.98], "Ru": "2.55 to 2.76"}, "height_over_the_clean_face's_outermost_heavy_atom_ang": 0.0, "binding_energy_eV": {"r²SCAN": 279.6, "RPBE": 279.62, "PBEsol": 279.64}, "shifts": [{"from": "the substrate's own line", "eV": {"r²SCAN": -0.39, "RPBE": -0.38, "PBEsol": -0.36}, "initial-state_part_in_r²SCAN_eV": -0.31, "final-state_part_in_r²SCAN_eV": -0.08}], "in_r²SCAN": {"bader_charge_without_and_with_the_hole_e": [0.03, -0.25], "correction_for_the_hole's_images_already_included_eV": 0.0}}, {"line": "Ru 3d5/2", "atom": "Ru8", "which_is": "surface Ru bonded to 9 Ru, and to N of the species", "atoms_like_it_with_itself": 2, "bond_lengths_ang": {"Ru": "2.61 to 2.81", "species N": [2.24]}, "height_over_the_clean_face's_outermost_heavy_atom_ang": 0.1, "binding_energy_eV": {"r²SCAN": 279.84, "RPBE": 279.85, "PBEsol": 279.87}, "shifts": [{"from": "the substrate's own line", "eV": {"r²SCAN": -0.15, "RPBE": -0.15, "PBEsol": -0.12}, "initial-state_part_in_r²SCAN_eV": -0.13, "final-state_part_in_r²SCAN_eV": -0.02}], "in_r²SCAN": {"bader_charge_without_and_with_the_hole_e": [0.1, -0.18], "correction_for_the_hole's_images_already_included_eV": 0.0}}], "agreement_of_the_functionals": {"shifts_whose_sign_they_agree_on": 8, "shifts_whose_sign_they_disagree_on": 0, "their_mean_span": "0.13 eV, or 34% of the shifts' mean size"}, "clean_face's_top_atoms'_binding_energies_in_r²SCAN_eV": ["Ru bonded to 9 Ru, 0.0 Å deep: 279.65", "Ru bonded to 12 Ru, 2.0 Å deep: 280.16"], "structure": {"about": "In Å, with z along the outward normal. The atoms with lines are numbered, and the rest of the species and the slab's nearest atoms follow.", "cell_ang": [[10.788, 0.0, 0.0], [-5.394, 9.343, 0.0], [0.0, 0.0, 22.0]], "atoms": ["Si1 0.00 0.00 0.00", "N2 -1.67 0.75 0.14", "C3 1.93 1.43 1.50", "C4 1.06 -2.42 0.70", "N5 0.84 0.48 1.43", "Ru6 1.04 0.54 -2.05", "Ru7 2.47 -1.82 -2.15", "Ru8 -0.28 -1.85 -2.08", "N -0.18 -1.82 0.16", "C -1.29 -2.56 0.77", "H 1.06 -2.36 1.80", "H 1.95 -1.91 0.33", "H 1.11 -3.48 0.40", "H -2.24 -2.32 0.31", "H -1.35 -2.39 1.85", "H -1.13 -3.64 0.61", "C -2.87 0.21 0.81", "C -1.52 2.13 0.63", "H -3.18 -0.74 0.38", "H -3.69 0.91 0.66", "H -2.69 0.09 1.89", "H -2.39 2.73 0.32", "H -0.61 2.60 0.23", "H -1.45 2.14 1.72", "C 0.33 0.14 2.74", "H 2.29 1.67 0.50", "H 2.77 1.02 2.08", "H 1.62 2.37 1.99", "H -0.02 1.02 3.29", "H -0.51 -0.55 2.66", "H 1.10 -0.34 3.36", "H 2.40 -0.15 -1.10", "Ru -1.68 0.58 -2.08", "Ru -0.25 2.91 -2.16", "Ru 3.76 -1.02 -4.20", "Ru 2.42 -3.36 -4.21", "Ru 2.39 -6.44 -2.17", "Ru 1.07 -1.02 -4.20", "Ru -0.28 -3.36 -4.21", "Ru -0.28 1.31 -4.21", "Ru -1.62 -1.02 -4.19", "Ru 3.77 -4.12 -2.17", "Ru -3.01 -1.81 -2.18", "Ru 5.13 -1.81 -2.16", "Ru 1.07 -4.15 -2.17", "Ru 2.42 1.32 -4.23", "Ru -1.65 -4.17 -2.17", "Ru 3.80 0.54 -2.15", "Ru 2.41 2.89 -2.16", "Ru 6.42 0.54 -2.17"]}, "run_times": ["the ground state of a slab in VASP, in PBEsol and then RPBE and then r²SCAN (93 atoms): 1,565 s on 16 vCPUs (AMD EPYC).", "a core hole of a slab in VASP, in PBEsol and then RPBE and then r²SCAN, 8 runs (93 atoms): 1,332 to 2,577 s each on 16 vCPUs (AMD EPYC, Intel Xeon)."]}